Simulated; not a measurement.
{"material": "amorphous SiO₂/largely crystalline HfO₂ with an oxide layer of 50% Ba and 50% Nb", "family": "dipole layers between amorphous silica and largely crystalline hafnia", "design": {"dopant": "Ba", "codopant": "Nb", "share": 50}, "added_cations_1e14_per_cm2": {"Ba": 3.63, "Nb": 3.63}, "method": "Learned potentials made this structure. NEP89 quenched the two films, and PET-MAD relaxed them, and then, with every mass set to 25 u, melted the middle of the stack at 5000 K, held it at 3200 K for 4.5 ps, cooled it to 1400 K in 9 ps and then to 100 K, and relaxed it. r²SCAN at 500 eV (PAW, Γ point, dipole correction) then relaxed it for up to 12 steps, towards 0.12 eV/Å. Atoms tagged 0 stayed where the potentials put them, and those tagged 2 moved as one body. The undoped stacks' and crystalline oxides' values were calculated beforehand in the DFT code, with the same PAW files. A threshold shift is the vacuum step of a blank, which is the same stack with a layer of HfO₂, less this stack's.", "check_against_measurements": "This method missed its check: for six elements, differences between mean shifts were 0.32 V off, where 0.25 was allowed and predicting no change gives 0.44. That supports a large change's direction, and not its size. The other quantities are unchecked. No measured shift was compared for Ba. No measured shift was compared for Nb.", "limits": "There is no silicon channel, gate metal or fixed charge, and the layer was put at the interface by hand. The potentials have no explicit long-range electrostatics. PET-MAD's energies favour large dipoles more than r²SCAN's do, so it probably exaggerates differences between layers. The slab's free faces can set its gap. The melt's height is fixed by an assumed volume for each oxide, which the added thickness mostly repeats.", "note": "This is one small glass. Its step scatters from glass to glass by 0.6 to 1.2 V, depending on the layer, so only the mean of many is a prediction. A state's shares are as the DFT code divides it among the atoms, and another division would give other shares.", "zero_of_the_shifts": "The blank only adds HfO₂ to HfO₂, which should shift nothing, yet its vacuum step lies 0.26 ± 0.05 V from that of the stack with no layer, for an unknown cause. So the zero of these shifts is unsure by about that much, and those from the blank were mostly more negative than the measured ones.", "threshold_shift_of_all_cells_V": {"mean": -0.804, "standard_error": 0.074, "cells": 128, "mean_from_the_stack_with_no_layer": -0.539}, "r2SCAN": {"vacuum_step_hafnia_less_silica_eV": -1.163, "slab_gap_eV": 3.751, "highest_filled_state_shares": {"O": 0.95, "Si": 0.0, "Hf": 0.04, "Ba": 0.0, "Nb": 0.0}, "lowest_empty_state_shares": {"O": 0.32, "Si": 0.0, "Hf": 0.03, "Ba": 0.01, "Nb": 0.64}, "threshold_shift_V": -0.481, "largest_force_left_eV_per_angstrom": 0.205, "dopants": {"Ba": {"effective_coordination_number": 5.54, "oxygen_bond_angstrom": 2.72, "share_of_its_oxygens_on_Si": 0.37, "share_of_its_oxygens_on_Hf": 0.37}, "Nb": {"effective_coordination_number": 4.2, "oxygen_bond_angstrom": 1.898, "share_of_its_oxygens_on_Si": 0.12, "share_of_its_oxygens_on_Hf": 0.59}}, "Si_O_Si_bridges": 46, "oxygens_on_one_Si": 4, "O_O_bonds": 0}, "structure_from_the_learned_potentials": {"cell_angstrom": [10.5, 10.5, 30.0], "elements": "O O O O O O Si Si Si O O O Si O Si Si Si Si O O O O O Si O O O Si O O Si O O O Si O O O Si O O Si O O O O O Si Si O Si O O O O O Si O O Si O Si O Si Si Si O O Si O O O O Hf Hf O Hf Hf O O Hf O O O Hf O O O O O O O Hf O Hf O O O O O Hf Hf O O O Hf Hf Hf O Hf O Hf O O O Hf O Hf O O O O O Hf O O O O O Hf O O Hf O Hf O O O Hf O O Hf Hf O Ba Ba O Nb Nb O O O O Ba O O O Ba Nb O O Nb O O O O", "tags": "1100110000001101000110000111010110110110110000010000101110000101010101111222211212222121212221212122212221121111211212122121111222121111111122121111111111111111111111", "positions_angstrom": [[10.135, 5.848, 12.714], [2.965, 5.58, 10.766], [2.245, 6.961, 6.07], [9.739, 0.756, 5.283], [9.903, 1.542, 9.865], [7.342, 10.036, 9.951], [4.377, 3.445, 6.851], [8.325, 4.834, 6.631], [2.793, 5.748, 6.998], [3.972, 4.904, 6.219], [1.731, 2.239, 8.921], [9.006, 8.667, 5.611], [5.118, 0.12, 12.229], [6.678, 10.072, 12.461], [6.05, 4.673, 8.859], [7.766, 0.154, 11.387], [5.438, 9.182, 6.687], [8.047, 7.608, 6.408], [8.058, 1.578, 7.054], [4.273, 9.344, 12.783], [3.861, 7.976, 10.519], [2.16, 9.079, 7.82], [0.265, 2.458, 6.86], [9.608, 6.411, 8.642], [4.755, 3.789, 8.411], [6.853, 3.898, 10.039], [4.085, 6.702, 12.747], [10.494, 0.279, 10.761], [3.973, 8.956, 6.012], [8.768, 3.94, 11.816], [6.451, 1.424, 6.932], [7.487, 1.722, 11.354], [4.12, 3.888, 12.216], [10.213, 9.863, 7.49], [9.945, 5.0, 11.395], [0.576, 3.929, 10.777], [1.187, 9.284, 5.413], [5.467, 6.006, 9.605], [4.996, 3.109, 13.351], [9.506, 5.06, 7.744], [9.464, 5.982, 10.179], [3.294, 5.265, 12.344], [5.422, 9.258, 8.33], [1.712, 4.614, 7.47], [3.032, 2.526, 6.737], [6.487, 8.022, 6.281], [5.645, 2.652, 6.219], [3.915, 6.513, 9.798], [9.346, 2.083, 6.194], [3.34, 6.514, 8.31], [2.411, 8.58, 6.284], [6.914, 4.845, 7.478], [4.865, 1.484, 13.035], [8.411, 7.38, 8.017], [0.522, 9.507, 9.944], [1.879, 8.287, 12.451], [0.778, 2.419, 10.237], [0.404, 7.352, 8.414], [8.251, 6.157, 5.694], [1.647, 2.975, 7.492], [6.047, 0.08, 6.128], [3.384, 8.113, 12.092], [5.942, 1.275, 8.464], [7.341, 3.312, 11.455], [10.173, 9.781, 5.869], [5.866, 10.427, 9.345], [8.738, 3.546, 5.71], [4.905, 0.239, 10.623], [0.667, 8.96, 8.434], [6.507, 3.599, 12.828], [1.201, 1.239, 11.357], [4.624, 3.6, 14.808], [3.466, 6.698, 18.682], [2.148, 4.338, 23.185], [9.145, 4.332, 23.191], [0.396, 0.197, 22.893], [0.401, 6.922, 24.286], [7.269, 7.765, 20.592], [5.617, 6.693, 20.824], [7.399, 5.448, 22.906], [9.402, 10.391, 19.155], [7.399, 0.198, 22.9], [5.65, 5.778, 24.717], [0.38, 2.919, 22.702], [3.897, 1.669, 24.286], [9.004, 6.616, 20.768], [2.146, 0.529, 24.703], [3.867, 1.141, 19.022], [5.644, 2.966, 24.67], [2.114, 1.3, 20.854], [2.156, 8.222, 24.649], [3.915, 8.171, 22.697], [0.392, 1.67, 24.285], [8.035, 6.906, 15.669], [3.906, 6.924, 24.285], [9.276, 3.925, 21.038], [9.152, 8.219, 24.663], [7.389, 3.801, 19.31], [2.152, 5.782, 24.709], [2.139, 2.969, 24.652], [5.651, 9.584, 23.181], [0.351, 7.652, 20.579], [9.148, 0.524, 24.711], [3.9, 0.198, 22.891], [5.656, 8.22, 24.661], [7.632, 2.397, 20.606], [5.648, 0.032, 19.38], [5.65, 4.333, 23.194], [4.085, 9.095, 19.1], [3.761, 2.466, 20.617], [2.192, 6.599, 20.857], [3.713, 8.05, 17.258], [5.642, 0.524, 24.708], [0.635, 1.151, 18.762], [2.254, 9.18, 20.988], [7.395, 1.67, 24.293], [5.674, 9.377, 21.125], [9.147, 9.583, 23.184], [0.692, 2.984, 15.756], [9.154, 5.776, 24.715], [3.905, 2.92, 22.704], [0.379, 6.175, 19.111], [3.903, 5.446, 22.901], [2.237, 10.272, 19.19], [7.527, 0.806, 19.304], [5.67, 1.766, 20.778], [3.977, 3.991, 19.44], [9.138, 2.967, 24.668], [7.393, 2.917, 22.708], [2.149, 9.588, 23.177], [9.045, 9.195, 20.871], [0.397, 5.445, 22.9], [3.909, 7.715, 20.625], [2.08, 3.942, 21.088], [0.534, 2.496, 20.673], [9.409, 1.346, 20.724], [9.231, 4.077, 17.367], [6.738, 8.785, 18.947], [2.243, 5.144, 19.294], [0.492, 5.883, 15.613], [0.395, 8.169, 22.7], [7.403, 6.924, 24.292], [9.085, 5.079, 19.305], [7.405, 8.168, 22.702], [6.182, 7.797, 14.077], [5.187, 3.251, 17.266], [5.928, 0.564, 17.281], [10.461, 2.688, 17.359], [7.525, 0.623, 16.302], [2.42, 9.501, 17.268], [8.724, 9.27, 17.468], [3.094, 6.86, 15.691], [9.303, 10.264, 11.778], [0.121, 7.967, 14.065], [0.479, 9.064, 19.163], [2.55, 4.53, 17.203], [7.526, 9.715, 15.142], [8.888, 4.404, 14.71], [7.512, 7.844, 17.204], [5.652, 8.029, 16.608], [7.362, 2.176, 15.408], [2.147, 5.246, 15.516], [0.6, 3.668, 19.006], [9.203, 1.24, 17.224], [7.786, 6.519, 18.515], [2.235, 5.049, 13.536]]}, "structure_after_r2SCAN": {"cell_angstrom": [10.5, 10.5, 30.0], "elements": "O O O O O O Si Si Si O O O Si O Si Si Si Si O O O O O Si O O O Si O O Si O O O Si O O O Si O O Si O O O O O Si Si O Si O O O O O Si O O Si O Si O Si Si Si O O Si O O O O Hf Hf O Hf Hf O O Hf O O O Hf O O O O O O O Hf O Hf O O O O O Hf Hf O O O Hf Hf Hf O Hf O Hf O O O Hf O Hf O O O O O Hf O O O O O Hf O O Hf O Hf O O O Hf O O Hf Hf O Ba Ba O Nb Nb O O O O Ba O O O Ba Nb O O Nb O O O O", "tags": "1100110000001101000110000111010110110110110000010000101110000101010101111222211212222121212221212122212221121111211212122121111222121111111122121111111111111111111111", "positions_angstrom": [[10.258, 5.744, 12.714], [3.059, 5.404, 10.653], [2.245, 6.961, 6.07], [9.739, 0.756, 5.283], [9.945, 1.52, 9.836], [7.418, 10.006, 9.872], [4.377, 3.445, 6.851], [8.325, 4.834, 6.631], [2.793, 5.748, 6.998], [3.972, 4.904, 6.219], [1.731, 2.239, 8.921], [9.006, 8.667, 5.611], [5.266, -0.148, 12.231], [6.859, 9.952, 12.411], [6.05, 4.673, 8.859], [7.862, 0.111, 11.312], [5.438, 9.182, 6.687], [8.047, 7.608, 6.408], [8.058, 1.578, 7.054], [4.581, 9.018, 12.833], [3.869, 7.865, 10.583], [2.16, 9.079, 7.82], [0.265, 2.458, 6.86], [9.608, 6.411, 8.642], [4.755, 3.789, 8.411], [6.837, 3.902, 10.053], [4.297, 6.375, 12.661], [10.565, 0.282, 10.754], [3.973, 8.956, 6.012], [8.796, 3.92, 11.754], [6.451, 1.424, 6.932], [7.536, 1.67, 11.247], [4.288, 3.62, 11.961], [10.213, 9.863, 7.49], [9.988, 4.996, 11.367], [0.586, 3.941, 10.695], [1.187, 9.284, 5.413], [5.517, 6.036, 9.561], [5.051, 2.848, 13.164], [9.506, 5.06, 7.744], [9.447, 5.998, 10.184], [3.446, 4.996, 12.185], [5.422, 9.258, 8.33], [1.712, 4.614, 7.47], [3.032, 2.526, 6.737], [6.487, 8.022, 6.281], [5.645, 2.652, 6.219], [3.945, 6.465, 9.78], [9.346, 2.083, 6.194], [3.34, 6.514, 8.31], [2.411, 8.58, 6.284], [6.914, 4.845, 7.478], [4.968, 1.217, 13.021], [8.411, 7.38, 8.017], [0.6, 9.513, 9.941], [2.117, 8.033, 12.711], [0.789, 2.422, 10.223], [0.404, 7.352, 8.414], [8.251, 6.157, 5.694], [1.647, 2.975, 7.492], [6.047, 0.08, 6.128], [3.573, 7.848, 12.21], [5.942, 1.275, 8.464], [7.386, 3.25, 11.416], [10.173, 9.781, 5.869], [5.918, 10.405, 9.332], [8.738, 3.546, 5.71], [4.985, 0.073, 10.648], [0.667, 8.96, 8.434], [6.585, 3.401, 12.843], [1.228, 1.281, 11.366], [4.519, 3.252, 14.607], [4.252, 5.656, 18.364], [2.975, 3.236, 22.838], [9.972, 3.23, 22.844], [1.224, -0.905, 22.547], [1.229, 5.82, 23.94], [8.08, 6.722, 20.254], [6.44, 5.643, 20.445], [8.227, 4.345, 22.56], [10.243, 9.381, 18.755], [8.227, -0.904, 22.553], [6.478, 4.676, 24.371], [1.208, 1.816, 22.356], [4.725, 0.567, 23.939], [9.804, 5.559, 20.438], [2.974, -0.573, 24.356], [4.667, 0.127, 18.651], [6.472, 1.864, 24.324], [2.935, 0.241, 20.506], [2.984, 7.12, 24.303], [4.743, 7.069, 22.351], [1.22, 0.568, 23.938], [8.695, 6.164, 15.258], [4.734, 5.822, 23.939], [10.07, 2.844, 20.736], [9.979, 7.117, 24.316], [8.226, 2.798, 18.985], [2.98, 4.68, 24.362], [2.967, 1.866, 24.306], [6.479, 8.481, 22.835], [1.164, 6.642, 20.224], [9.975, -0.578, 24.364], [4.728, -0.904, 22.545], [6.484, 7.118, 24.314], [8.45, 1.359, 20.224], [6.456, -0.98, 19.002], [6.478, 3.231, 22.847], [4.882, 8.075, 18.77], [4.567, 1.426, 20.261], [2.999, 5.547, 20.559], [4.473, 7.036, 16.93], [6.47, -0.579, 24.362], [1.472, 0.168, 18.387], [3.039, 8.111, 20.632], [8.223, 0.568, 23.946], [6.515, 8.33, 20.77], [9.974, 8.481, 22.837], [1.413, 2.23, 15.244], [9.982, 4.674, 24.368], [4.733, 1.817, 22.358], [1.19, 5.198, 18.779], [4.731, 4.344, 22.554], [3.041, 9.252, 18.846], [8.354, -0.155, 18.752], [6.499, 0.723, 20.382], [4.745, 2.925, 19.04], [9.966, 1.865, 24.322], [8.221, 1.814, 22.361], [2.977, 8.486, 22.831], [9.87, 8.143, 20.472], [1.225, 4.342, 22.554], [4.718, 6.656, 20.27], [2.897, 2.859, 20.739], [1.326, 1.422, 20.332], [10.197, 0.266, 20.343], [10.055, 3.108, 17.018], [7.528, 7.773, 18.605], [3.0, 4.115, 18.999], [1.016, 5.003, 15.574], [1.223, 7.067, 22.354], [8.231, 5.822, 23.946], [9.911, 4.035, 19.004], [8.233, 7.066, 22.356], [6.964, 7.344, 13.625], [5.526, 2.048, 16.768], [6.625, -0.558, 16.913], [11.356, 1.823, 16.935], [8.287, -0.16, 16.088], [3.221, 8.54, 16.909], [9.497, 8.289, 17.069], [3.622, 5.836, 15.578], [9.38, 10.265, 11.735], [0.679, 7.418, 14.611], [1.292, 8.053, 18.778], [2.964, 3.38, 16.988], [8.415, 9.171, 14.707], [9.486, 3.712, 14.513], [8.22, 6.868, 16.913], [6.37, 7.067, 16.224], [7.858, 1.474, 15.422], [2.625, 4.27, 15.288], [1.242, 2.685, 18.762], [10.137, 0.344, 16.721], [8.635, 5.508, 18.122], [2.365, 4.63, 13.294]]}, "run_times": ["melt and quench of 2 cells with the learned potential PET-MAD, 64 runs (166 atoms): 2,887 to 5,037 s each on 4 vCPUs (AMD EPYC, Intel Xeon).", "r²SCAN relaxation, 128 runs (166 atoms): 111 to 1,310 s each on 16 vCPUs (AMD EPYC, Intel Xeon).", "HSE06 single point, 4 runs (166 atoms): 377 to 458 s each on 16 vCPUs (AMD EPYC)."]}